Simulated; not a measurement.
{"formula": "ScNiRh2", "space_group": "P4/mmm", "property": "orbital make-up of the electronic states", "method": {"name": "r²SCAN, with Löwdin's projections of the states", "program": "our DFT code", "known_error": "In our tests on 61 crystals, our DFT code and VASP agreed within 0.05 eV on a centre and 1 point on a share nine times in ten, but another choice of orbitals often changes a share by 10 to 60% of itself, and typically moves a centre by 0.1 eV, or by 0.3 for an early metal's d and 0.7 for a metal's p."}, "notes": ["Our DFT code projects the states on free atoms' orbitals, made orthogonal by Löwdin's method, and our own script averages over energy, so counts and shares are approximate.", "A shell's centre is the mean energy of the middle 80% of its filled states, over all its element's atoms, and its marks are the means around their 10% and 90% points. Its count includes its share of the bonds, so a formally empty shell has one too.", "Energies are from the Fermi level, and states are counted down to −12 eV, or −17 for Sc 3d. A shell may have gaps between its marks, so its centre is a mean and needn't be a level. Weight in a distant band can pull a mark far out, and the centre too.", "Densities of states are of both spins, and are converged to about 5%, except beside narrow peaks and in dips. Those at the Fermi level are averaged over about 0.1 eV, so beside a steep edge they take in its tail.", "The rest of the states lies in shells that aren't named, such as most elements' outer s, or in no orbital, as between the atoms. Most metals' empty p shells aren't projected on, so their neighbours' counts and shares take in part of that weight.", "The d shell of Sc is wide enough to take in part of the neighbours' states, so its weight in the filled states and at the Fermi level can be too high."], "caution": "The crystal's structure or ground state is in some doubt; see the notes after the results.", "values": {"filled_shells": {"Sc 3d": {"electrons_per_atom": 1.9, "centre_eV": -2.59, "lower_mark_eV": -4.5, "upper_mark_eV": -0.6}, "Ni 3d": {"electrons_per_atom": 8.8, "centre_eV": -1.77, "lower_mark_eV": -3.5, "upper_mark_eV": -0.7}, "Rh 4d": {"electrons_per_atom": 8.4, "centre_eV": -2.56, "lower_mark_eV": -4.3, "upper_mark_eV": -0.8}}, "states_at_the_fermi_level_per_eV_per_atom": 0.98, "mean_states_per_eV_per_atom_in_ranges_from_the_fermi_level": {"−1.5 to 0 eV": 1.57, "−0.3 to 0 eV": 0.89, "0 to 0.3 eV": 1.02, "0 to 1.5 eV": 0.48}, "shares_at_the_fermi_level_percent": {"Rh 4d": 49, "Ni 3d": 24, "Sc 3d": 11, "the rest": 17}, "states_at_the_fermi_level_per_eV_per_atom_of_its_element": {"Sc 3d": 0.43, "Ni 3d": 0.94, "Rh 4d": 0.96}}, "structure": {"cell": {"a": 3.916, "c": 3.662}, "sites": [["Sc", "1a", 0, 0, 0], ["Ni", "1c", 0.5, 0.5, 0], ["Rh", "2e", 0, 0.5, 0.5]], "relaxed_in": "r²SCAN", "starting_structure": "a calculated one from the Alexandria database"}, "ground_state": {"method": "r²SCAN", "program": "our DFT code", "energy_above_hull_meV_per_atom": 38, "magnetic_order": "antiferromagnetic", "kind_of_order_is_decided_in_this_method": false}, "notes_on_the_results": {"notes": ["Within 1.5 eV of the Fermi level the density of states, per eV and atom and averaged over about 0.1 eV, is highest (2.58) at −1.05 eV. It stays above half of that from −2.68 to −0.63 eV, which reaches beyond those 1.5 eV. Within 1.5 eV of the Fermi level it is lowest (0.050) at +1.40 eV.", "The remaining notes are on the crystal's structure and ground state.", "The magnetic order is undecided, since the lowest states are too close to rank with confidence. DFT often gives a metal weak moments that the real one lacks, so this one's may not be real."]}, "run_times": {"this_property": ["Our DFT code, r²SCAN single point with density of states (8 atoms, 405 k-points, 2,601-point k-mesh for the density of states, spin-polarised): 16 s on 16 vCPUs (AMD EPYC)."]}}